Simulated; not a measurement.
{"formula": "Li3Mg2ReO6", "space_group": "C2/m", "property": "a calculation that gave no result", "of": {"calculation": "magnetocrystalline anisotropy", "settings": {"functional": "r2SCAN", "self-consistent": false}}, "method": {"name": "magnetocrystalline anisotropy, for the crystal as relaxed in r²SCAN", "program": "dft"}, "notes": ["The remaining notes are on the crystal's structure and ground state.", "The magnetic orders were compared without spin–orbit coupling, which is strong on Re, and can change which is lowest.", "r²SCAN can choose the wrong magnetic order, or give one to a crystal that really has none."], "caution": "The crystal's structure or ground state is in some doubt; see the notes after the results.", "structure": {"cell": {"a": 5.146, "b": 8.949, "c": 5.109, "beta": 109.6}, "sites": [["Li", "2a", 0, 0, 0], ["Li", "4g", 0, 0.3293, 0], ["Mg", "4h", 0, 0.1679, 0.5], ["Re", "2d", 0, 0.5, 0.5], ["O", "4i", 0.2589, 0, 0.7251], ["O", "8j", 0.2371, 0.3396, 0.7321]], "relaxed_in": "r²SCAN", "starting_structure": "a calculated one from the Open Quantum Materials Database"}, "ground_state": {"method": "r²SCAN", "program": "dft", "energy_above_hull_meV_per_atom": 47, "magnetic_order": "antiferromagnetic"}, "notes_on_the_results": {"notes": ["The anisotropy is not settled, since second variation couldn't be solved, and self-consistent runs alone aren't made for an order of so low a symmetry. The finest k-mesh has 84 points, with a smearing of 0.05 eV.", "The remaining notes are on the crystal's structure and ground state.", "In its magnetic order, a distortion strains the crystal by up to 0.7% and shifts atoms by up to 0.05 Å, which is averaged out in the structure that is given.", "Without a U, the gap in r²SCAN of a compound with moments on an open d shell can be several times too narrow."]}, "run_times": {"this_calculation": ["r²SCAN single point with force-theorem magnetic anisotropy, stopped by an error (24 atoms, 84 k-points, spin-polarised): 44 s on 16 vCPUs (Intel Xeon).", "r²SCAN single point (24 atoms, 84 k-points, spin-polarised): 25 s on 16 vCPUs (Intel Xeon).", "pymatgen, Ewald sums of magnetic dipoles: 1 s on 4 vCPUs (AMD EPYC).", "Together these used 18 vCPU-minutes."]}}